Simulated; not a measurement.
{"formula": "Ba3SnTeS4", "space_group": "Cmcm", "property": "point defect", "of": {"defect": "F on Te's site"}, "method": {"name": "HSE06 supercell at one k-point, with the atoms held where r²SCAN+rVV10 left them after a search in PBEsol, and corrected for its size", "program": "VASP 6.6.1, with our DFT code for the band gap and the permittivities, and pydefect 0.10.1 for the correction"}, "notes": ["Charges from +1 to −1 were calculated, in a supercell of 54 atoms whose images lie 9.8 Å apart. There, at one mean-value k-point, away from Γ, VASP relaxed 13 defect structures with PBEsol, and then, with r²SCAN+rVV10, the best at each charge that the defect held. A relaxation stops, often at its first step in the second functional, once it is predicted to gain under 4 meV more in the first or 8 meV in the second, and that gain is counted. One that runs out of steps may have up to 50 meV left. The size correction (after Kumagai and Oba) uses a static permittivity of 13 to 27 by axis.", "The remaining notes are on the crystal's structure and ground state.", "The gap in r²SCAN+rVV10 is typically 20 to 30% too narrow, by our tests.", "With spin–orbit coupling a gap in r²SCAN+rVV10 is usually too narrow, so it needn't be nearer the real one than the gap without."], "caution": "Some of these results are doubtful; see the notes after them.", "structure": {"cell": {"a": 6.968, "b": 16.442, "c": 9.795}, "sites": [["Ba", "4c", 0, 0.0498, 0.25], ["Ba", "8f", 0, 0.3456, 0.0164], ["Sn", "4c", 0, 0.8162, 0.25], ["Te", "4c", 0, 0.504, 0.25], ["S", "8f", 0, 0.1068, 0.5475], ["S", "8g", 0.2264, 0.2313, 0.25]], "relaxed_in": "r²SCAN+rVV10", "starting_structure": "a calculated one from the Open Quantum Materials Database"}, "values": {"host_band_gap_eV": 2.76, "stable_charges": [1, -1], "transition_levels": [{"charges": "+1/-1", "above_valence_band_eV": 1.6, "below_conduction_band_eV": 1.16}]}, "ground_state": {"method": "r²SCAN+rVV10", "program": "our DFT code", "energy_above_hull_meV_per_atom": 10, "magnetic_order": "none"}, "notes_on_the_results": {"notes": ["VASP then ran HSE06 on four of the defect's structures and on the perfect cell, with the atoms held. Those are the states that were stable in r²SCAN or might become so, and the hybrid hasn't tested any other charge. The valence-band top is the perfect cell's highest level, moved by r²SCAN's step from its k-point to the true top, and the gap of 2.8 eV is HSE06's by our DFT code. These values leave out spin–orbit coupling, which narrows the ground state's gap by 0.13 eV.", "As the Fermi level rises through the gap, the defect's charge goes from +1 to −1. (+1/−1) lies 1.60 eV above the valence-band top and 1.16 eV below the conduction-band bottom. It takes more than one electron at once (negative U), and there the charge 0 lies 0.64 eV higher.", "Counting from the valence-band top, the study from r²SCAN+rVV10's energies, in the same gap, has (+1/−1) at 1.40 eV.", "At a charge of +1, it has 3 Ba at 2.61 to 2.73 Å and 1 S at 3.80 Å, where Te had 6 Ba at 3.47 to 3.60 Å and 2 S at 4.19 Å (of which 3 Ba are now 4.76 to 4.95 Å away and 1 S is now 4.48 Å away), and lies 1.5 Å off the site, and 2 S atoms have moved 0.9 to 1.0 Å towards the defect's site. At a charge of −1, it has 3 Ba at 2.60 to 2.70 Å, 1 Sn at 2.63 Å and 4 S at 3.00 to 3.13 Å, where Te had 6 Ba at 3.47 to 3.60 Å and 2 S at 4.19 Å (of which 3 Ba are now 4.95 to 5.43 Å away and 1 S is now 5.43 Å away), and lies 2.2 Å off the site, and one S atom has moved 3.4 Å towards the defect's site.", "At a charge of −1 at least one starting structure didn't settle, or rearranged the whole cell, and is left out.", "At a charge of −1 it has moved so far that it is really an interstitial beside a vacancy. Only the nearest neighbours are listed, so longer bonds may be left out.", "HSE06 often makes so wide a gap too narrow, by a few tenths of an eV or, in the widest, by over 2 eV, so levels may lie further from one edge or both than is given, and one just inside the true gap may be missed."], "on_the_method": {"known_error": "Twenty donors' levels were 0.13 eV from measured ones on average, but the eight deeper than 0.1 eV were 0.3 off and the worst 1.2."}}, "run_times": {"this_property": ["Our DFT code, r²SCAN single point, 2 runs (18 atoms): 21 s (72 k-points) and 22 s (24 k-points) on 4 vCPUs (AMD EPYC).", "Our DFT code, r²SCAN single point with band energies (18 atoms, 24 k-points, bands at 49 k-points): 18 s on 16 vCPUs (AMD EPYC).", "Our DFT code, r²SCAN single point with band energies (18 atoms, 24 k-points, bands at 8 k-points): 21 s on 4 vCPUs (AMD EPYC).", "Our DFT code, HSE06 single point (18 atoms, 32 k-points): 1.9 min on 32 vCPUs (Intel Xeon).", "Our DFT code, r²SCAN single point with band energies (18 atoms, 45 k-points, bands at 4 k-points): 22 s on 4 vCPUs (Intel Xeon).", "Our DFT code, r²SCAN DFPT Γ-point phonons, permittivity and Born charges with their ground state (18 atoms, 36 k-points, further k-points of its own for the field's response): 56 s on 16 vCPUs (AMD EPYC).", "Our DFT code, r²SCAN DFPT Γ-point phonons with their ground state (18 atoms, 120 k-points): 73 s on 16 vCPUs (AMD EPYC).", "pydefect, finite-size charge corrections, 25 runs: 2 to 5 s each on 4 vCPUs, summing to 79 s.", "Its runs, timed or not, include those on the perfect crystal, and the semilocal search for the defect's structures."]}}